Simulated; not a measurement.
{"step": "Mo(OH)* → MoO* + H*", "face": "tetragonal MoSi₂(112)", "about": "Part of a network of reactions for the thermal atomic layer deposition of MoSi2 on itself. The slab was cut from the crystal at rev-vdW-DF2's lattice (a = 3.215, c = 7.867 Å), and is 8.3 Å thick, with its lowest 57% of atoms held and Si outermost. In rev-vdW-DF2 it had the lowest surface energy of 19 endings of 9 low-index faces that aren't polar, each in its smallest cell, at chemical potentials midway between those of the film's equilibria with its two neighbouring solids. In rev-vdW-DF2's tests of this slab with Cl, CO and an adatom, a finer k-mesh than the energies' moved an energy of adsorption by up to 0.02 eV (1.8%), a wider cell (where the site was the same) by 0.03 eV (2.3%), and more held layers by 0.09 eV (7.4%), where the percentages are of those energies' mean size. Its outer atoms shift off their symmetric places, in patterns that lie within 0.02 eV a cell of one another. The film is taken to be this form of the crystal, though it may grow in another, or be amorphous.", "method": "Plane-wave PAW DFT in our DFT code. rev-vdW-DF2 made the structures and vibrations, from starts that learned potentials proposed, and r²SCAN+rVV10, optB88-vdW and RPBE are single points on those structures. optB88-vdW is close kin to rev-vdW-DF2, so their agreement shows little, and RPBE has no dispersion, so it binds large fragments too weakly. A star marks what is adsorbed. Each fragment is alone in its cell on a clean face, where a film that grows is crowded and rough. Energies are electronic, with no zero-point energy unless they say so. The slab is Mo24Si60, with its lowest 48 atoms held, in a cell of 1.24 nm² by 25 Å, with a dipole correction. Its k-mesh is 2×2 shifted for structures and 3×3 for energies, which are extrapolated from a Gaussian smearing of 0.2 eV. Each energy had a search for lower electronic states. rev-vdW-DF2's also tested for a magnet, and the other methods have spin only where it found one. Wavenumbers are with the slab held still, so by the reduced mass the stretch of a bond to one of its atoms is too low, by up to about half where that atom is much the lighter. Reactants and products are each at their lowest found, and apart, from runs that aren't among those timed here. Atoms count as bonded within 1.22 times the sum of their covalent radii plus 0.1 Å, and hollows of different stacking aren't told apart.", "search": "The learned potential PET-MAD began 18 scans and 40 guesses with the bonds half made, and refined the lowest, which it also tried at 24 other places. Another learned potential climbed from 32 copies of the lowest tops. DFT tried 4 of the lowest paths, and a lower one may exist. Moves between sites and conformers are taken to be faster than the step. One calculator jumped between all these structures, which is the likely cause of any warning on its trajectory's energy.", "known_errors": ["Against 15 barriers of small molecules on Ru, Rh, Ir and NiAl, derived from measurements (three are those of functionals that match molecular beams, one of them RPBE), the mean absolute error was 0.41 eV (46% of the mean size) in rev-vdW-DF2, 0.50 (55%) in r²SCAN+rVV10, 0.35 (39%) in optB88-vdW and 0.16 (18%) in RPBE. On average rev-vdW-DF2 put the 7 from the gas 0.56 eV (77%) too low, the 5 splittings on the surface 0.29 eV (31%) too low and the 3 recombinations 0.28 eV (22%) too high. In rev-vdW-DF2, 29 differences between them of over 0.2 eV (0.87 on average) were 58% off, and 86% had the right sign. So rev-vdW-DF2 missed our pass mark (0.2 eV and 25%, with differences under 50% off and 85% right in sign). RPBE met it. Trends between faces are barely tested. No measured case had a halogen, a precursor or a large ligand, or was on Mo or a silicide.", "In all 26 whole reactions that were checked against tabulated enthalpies (of metal halides, carbonyls and RuO₄), all four methods put the way from the gaseous precursor to the film too far uphill, by a mean 1.6 to 1.9 eV a molecule (47% to 57% of the mean size). Their spread doesn't show this error, and how it's shared among the steps is unknown.", "A random 162 steps were searched again on PET-MAD alone, about three times as hard and from another seed. In rev-vdW-DF2 its top was over 0.1 eV lower (about 14% of a typical barrier) in 24, and that much higher in 11. Only 10 of the lower ones were converged saddles that lead to the products, and those were at most 0.5 eV lower.", "As a test of the program alone, VASP made r²SCAN+rVV10 single points on the same structures for 1099 steps of smaller fragments without spin. Its barriers differed from our DFT code's by a mean 0.004 eV (0.6% of their mean size), and by at most 0.03."], "outcome": "The top is a saddle that was converged on DFT's forces, with a negative curvature along its mode. DFT relaxations from its two sides gave the structures before and after it. Those could stop at 0.05 eV/Å, so either may be a shelf and no true minimum.", "top_above_the_reactants_eV": {"rev-vdW-DF2": 1.32, "r²SCAN+rVV10": 1.44, "optB88-vdW": 1.35, "RPBE": 1.32, "range": "0.12 eV, 9% of their mean size (0.12 eV without RPBE)"}, "reaction_energy_eV": {"rev-vdW-DF2": -0.34, "r²SCAN+rVV10": -0.4, "optB88-vdW": -0.39, "RPBE": -0.23, "range": "0.17 eV, 50% of their mean size (0.06 eV without RPBE)", "signs": "agree"}, "rates": {"about": "By transition-state theory, at kT/h over the highest in free energy of the top and the two sides, with no tunnelling, diffusion or count of equivalent paths. Where two fragments meet, a constant is per site, and is to be multiplied by both coverages. The adsorbate's atoms vibrate harmonically on a rigid slab, with imaginary modes and those under 50 cm⁻¹ raised to that, which understates the entropy of what is loosely bound.", "°C": [200, 300, 400], "forward": {"rev-vdW-DF2_zero_point_change_to_the_top_eV": -0.12, "rev-vdW-DF2_prefactor_over_the_top_at_300_°C_per_s": "2.0e+12", "log10_rate_constant_per_s": {"rev-vdW-DF2": [-0.4, 1.8, 3.4], "r²SCAN+rVV10": [-1.8, 0.7, 2.4], "optB88-vdW": [-0.8, 1.5, 3.1], "RPBE": [-0.5, 1.7, 3.3], "range": [1.4, 1.1, 1.0], "range_without_RPBE": [1.4, 1.1, 1.0]}}, "backward": {"rev-vdW-DF2_zero_point_change_to_the_top_eV": -0.07, "rev-vdW-DF2_prefactor_over_the_top_at_300_°C_per_s": "2.3e+13", "log10_rate_constant_per_s": {"rev-vdW-DF2": [-3.6, -0.6, 1.5], "r²SCAN+rVV10": [-5.6, -2.3, 0.1], "optB88-vdW": [-4.6, -1.4, 0.8], "RPBE": [-2.6, 0.2, 2.2], "range": [3.0, 2.5, 2.1], "range_without_RPBE": [2.0, 1.7, 1.4]}}}, "in_rev-vdW-DF2": {"apart": {"Mo(OH)*": "Mo to 2 Mo and 5 Si", "MoO*": "Mo to 2 Mo and 5 Si; O to 1 Si", "H*": "H to 1 Si"}, "along_the_path": {"before": {"eV_against_the_top_on_the_structures_mesh": -1.32, "parting_O2–H3_Å": 0.97, "bonded": "Mo to 2 Mo and 5 Si"}, "top": {"eV_against_the_top_on_the_structures_mesh": 0.0, "parting_O2–H3_Å": 1.39, "bonded": "Mo to 2 Mo and 5 Si"}, "after": {"eV_against_the_top_on_the_structures_mesh": -1.24, "parting_O2–H3_Å": 3.28, "bonded": "Mo to 2 Mo and 5 Si; H to 1 Si"}}, "at_the_top": {"bonds_to_the_slab_Å": {"Mo1–Si(s)": [2.51, 2.57, 2.57, 2.61, 2.67], "Mo1–Mo(s)": [3.22, 3.28]}, "own_bonds_Å": {"Mo1–O2": 1.8, "Mo1–H3": 1.83}, "bader_charge_e": 0.06, "bader_charges_e": {"Mo1": 0.81, "O2": -0.83, "H3": 0.08}, "work_function_eV": {"clean": 4.58, "with_it": 4.95}, "d_band_centre_of_the_bonded_atoms_when_clean_eV": -0.28, "largest_move_of_a_slab_atom_Å": 0.32, "wavenumbers_cm-1": "1427i 99 141 176 209 236 590 812 1569", "structure_Å": "Mo1 0.00 0.00 0.86; O2 -0.37 0.15 2.62; H3 -1.48 0.48 1.84; Si(s) 0.05 0.00 -1.81; Mo(s) 2.49 -0.78 -1.14; Mo(s) -0.72 2.41 -1.15; Si(s) 1.63 1.52 -0.28; Si(s) -1.55 -1.61 -0.49; Si(s) 0.83 -2.29 0.05; Si(s) -2.30 0.86 0.07"}}, "run_times": ["a search for a fragment's poses with the learned potential PET-MAD (87 atoms): 224 s on 16 vCPUs (AMD EPYC).", "a search for a step's saddles with the learned potential PET-MAD (87 atoms): 671 s on 16 vCPUs (AMD EPYC).", "rev-vdW-DF2 search for a saddle and its ends in our DFT code, with the learned potential PET-MAD choosing the steps, 2 runs (87 atoms): 388 to 906 s each on 16 vCPUs (AMD EPYC).", "rev-vdW-DF2 relaxation of a slab in our DFT code (84 atoms): 23 s on 16 vCPUs (AMD EPYC).", "rev-vdW-DF2 single point on a slab in our DFT code, with a search for lower electronic states, 3 runs (84 to 87 atoms): 16 to 244 s each on 16 vCPUs (AMD EPYC).", "r²SCAN+rVV10 single point on a slab in our DFT code, with a search for lower electronic states, 2 runs (84 to 87 atoms): 92 to 184 s each on 16 vCPUs (AMD EPYC).", "optB88-vdW single point on a slab in our DFT code, with a search for lower electronic states, 2 runs (84 to 87 atoms): 29 to 66 s each on 16 vCPUs (AMD EPYC).", "RPBE single point on a slab in our DFT code, with a search for lower electronic states, 2 runs (84 to 87 atoms): 39 to 41 s each on 16 vCPUs (AMD EPYC).", "searches for saddles and their ends with a learned potential, and not DFT (87 atoms): 24 s on one shared H100.", "rev-vdW-DF2 force constants of an adsorbate by finite differences in our DFT code (87 atoms): 250 s on 16 vCPUs (AMD EPYC)."]}